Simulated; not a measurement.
{"formula": "Ba2PdAl", "space_group": "R3m", "property": "Bader charges", "method": {"name": "r²SCAN+rVV10, with Bader's analysis of the density", "program": "our DFT code", "known_error": "In our tests on over 100 crystals, our DFT code's and VASP's mean charges of an element differed by 0.01 e in the median, and by about 0.3 e at most, in perchlorates, where our DFT code's match a calculation with all the electrons."}, "notes": ["A Bader charge is not an oxidation state: in a salt it's usually smaller, and in an alloy it also counts how the atoms share the space.", "Our own script averages the atoms' charges, and gives any maximum of the density on a bond between two like atoms of a non-metal or metalloid to those atoms.", "Electrons between the atoms, as in an electride, count as an atom's unless the density has a maximum there.", "The remaining notes are on the crystal's structure and ground state.", "r²SCAN+rVV10 can give a metal moments that are too large, or that the real one lacks, and can choose the wrong order."], "caution": "The crystal's structure or ground state is in some doubt; see the notes after the results.", "structure": {"cell": {"a": 4.472, "c": 26.468}, "sites": [["Ba", "3a", 0, 0, 0], ["Ba", "3a", 0, 0, 0.1713], ["Pd", "3a", 0, 0, 0.4189], ["Al", "3a", 0, 0, 0.7524]], "relaxed_in": "r²SCAN+rVV10", "starting_structure": "a calculated one from the Alexandria database"}, "values": {"mean_charges_e": {"Ba": 0.78, "Pd": -2.02, "Al": 0.46}, "mean_basin_volumes_Å3": {"Ba": 48.0, "Pd": 35.2, "Al": 21.5}}, "ground_state": {"method": "r²SCAN+rVV10", "program": "our DFT code", "energy_above_hull_meV_per_atom": 38, "magnetic_order": "ferromagnetic", "kind_of_order_is_decided_in_this_method": false}, "notes_on_the_results": {"notes": ["The remaining notes are on the crystal's structure and ground state.", "The magnetic order is undecided, since no order with opposed spins was tried."]}, "run_times": {"this_property": ["Our DFT code, r²SCAN+rVV10 single point with Bader charges (4 atoms, 1,350 k-points, spin-polarised): 49 s on 16 vCPUs (AMD EPYC)."]}}